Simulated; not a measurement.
{"formula": "La3CrTi3O12", "space_group": "P1", "property": "electric field gradients and quadrupole couplings", "method": {"name": "r²SCAN+U (U = 1 eV on Cr and 1.4 eV on Ti)", "program": "dft", "known_error": "In our tests on 74 crystals, none a known magnet or with a U, 83 quadrupole couplings lay typically 10% from the measured ones, but small ones can be far off, and in four salts with nearly degenerate d orbitals Fe's Mössbauer splittings were mostly 1.6 to 3 times too large."}, "notes": ["The gradients are for atoms at rest. Vzz is the tensor's principal value of largest size. A coupling is the size of eQVzz/h, for the isotope's tabulated quadrupole moment Q (Stone, IAEA, INDC(NDS)-0833, 2021). A site's number counts its element's sites in the structure's order.", "The gradients are those of the magnetic state, whose order, uneven filling of the orbitals or slight distortion can give a site a gradient or an asymmetry that the structure's symmetry forbids. Where it makes a site's atoms differ, the largest is given. An NQR line leaves out the hyperfine field of that order, which would split it.", "The remaining notes are on the crystal's structure and ground state.", "In our tests on oxides, the gap in r²SCAN with a U missed measured ones by 0.5 eV on average, and was about as often too wide as too narrow.", "r²SCAN+U can choose the wrong magnetic order, or give one to a crystal that really has none."], "caution": "Some of these results are doubtful; see the notes after them.", "structure": {"cell": {"a": 5.502, "b": 5.474, "c": 7.769, "alpha": 90, "beta": 89.83, "gamma": 89.94}, "sites": [["La", "1a", 0, 0, 0], ["La", "1a", 0.0052, 0.9976, 0.5116], ["La", "1a", 0.4977, 0.4998, 0.9899], ["Cr", "1a", 0.9957, 0.4991, 0.7484], ["Ti", "1a", 0.4949, 0.9996, 0.7419], ["Ti", "1a", 0.4971, 0.9995, 0.2584], ["Ti", "1a", 0.9939, 0.4992, 0.2667], ["O", "1a", 0.0569, 0.4964, 0.0001], ["O", "1a", 0.2234, 0.2322, 0.2702], ["O", "1a", 0.2366, 0.2357, 0.7311], ["O", "1a", 0.2265, 0.7627, 0.2674], ["O", "1a", 0.2374, 0.7619, 0.7335], ["O", "1a", 0.4422, 1.0016, 0.0007], ["O", "1a", 0.5563, 0.9977, 0.4979], ["O", "1a", 0.739, 0.2475, 0.2095], ["O", "1a", 0.7485, 0.2419, 0.7867], ["O", "1a", 0.7409, 0.7526, 0.2082], ["O", "1a", 0.7489, 0.7568, 0.7884], ["O", "1a", 0.9465, 0.5023, 0.4976]], "relaxed_in": "r²SCAN+U (U = 1 eV on Cr and 1.4 eV on Ti)", "starting_structure": "a calculated one from the Materials Project"}, "values": {"sites": {"La1": {"Vzz_1e21_V_per_m2": -5.77, "asymmetry": 0.05, "Vzz_axis": "towards a neighbouring O", "isotope": "139La", "quadrupole_coupling_size_MHz": 28.8, "highest_NQR_line_MHz": 6.16}, "La2": {"Vzz_1e21_V_per_m2": -3.18, "asymmetry": 0.53, "Vzz_axis": "at 13° to its shortest bond (to O)", "isotope": "139La", "quadrupole_coupling_size_MHz": 15.8, "highest_NQR_line_MHz": 3.3}, "La3": {"Vzz_1e21_V_per_m2": -7.61, "asymmetry": 0.53, "Vzz_axis": "along a (towards a neighbouring O)", "isotope": "139La", "quadrupole_coupling_size_MHz": 37.9, "highest_NQR_line_MHz": 7.88}, "Cr": {"Vzz_1e21_V_per_m2": -0.141, "asymmetry": 0.74, "isotope": "53Cr", "quadrupole_coupling_size_MHz": 0.512, "highest_NQR_line_MHz": 0.279}, "Ti1": {"Vzz_1e21_V_per_m2": -2.08, "asymmetry": 0.73, "isotope": "49Ti", "quadrupole_coupling_size_MHz": 12.4, "highest_NQR_line_MHz": 2.52}, "Ti2": {"Vzz_1e21_V_per_m2": 1.3, "asymmetry": 0.39, "isotope": "49Ti", "quadrupole_coupling_size_MHz": 7.73, "highest_NQR_line_MHz": 1.63}, "Ti3": {"Vzz_1e21_V_per_m2": -2.07, "asymmetry": 0.57, "isotope": "49Ti", "quadrupole_coupling_size_MHz": 12.4, "highest_NQR_line_MHz": 2.56}, "O1": {"Vzz_1e21_V_per_m2": 3.38, "asymmetry": 0.15, "isotope": "17O", "quadrupole_coupling_size_MHz": 2.09, "highest_NQR_line_MHz": 0.625}, "O2": {"Vzz_1e21_V_per_m2": -2.39, "asymmetry": 0.72, "isotope": "17O", "quadrupole_coupling_size_MHz": 1.48, "highest_NQR_line_MHz": 0.41}, "O3": {"Vzz_1e21_V_per_m2": -3.13, "asymmetry": 0.98, "isotope": "17O", "quadrupole_coupling_size_MHz": 1.94, "highest_NQR_line_MHz": 0.514}, "O4": {"Vzz_1e21_V_per_m2": -2.41, "asymmetry": 0.69, "isotope": "17O", "quadrupole_coupling_size_MHz": 1.49, "highest_NQR_line_MHz": 0.414}, "O5": {"Vzz_1e21_V_per_m2": -3.15, "asymmetry": 0.97, "isotope": "17O", "quadrupole_coupling_size_MHz": 1.95, "highest_NQR_line_MHz": 0.519}, "O6": {"Vzz_1e21_V_per_m2": -2.18, "asymmetry": 0.85, "isotope": "17O", "quadrupole_coupling_size_MHz": 1.35, "highest_NQR_line_MHz": 0.365}, "O7": {"Vzz_1e21_V_per_m2": -2.95, "asymmetry": 0.09, "isotope": "17O", "quadrupole_coupling_size_MHz": 1.83, "highest_NQR_line_MHz": 0.548}, "O8": {"Vzz_1e21_V_per_m2": -2.11, "asymmetry": 0.81, "isotope": "17O", "quadrupole_coupling_size_MHz": 1.3, "highest_NQR_line_MHz": 0.356}, "O9": {"Vzz_1e21_V_per_m2": 3.14, "asymmetry": 0.88, "isotope": "17O", "quadrupole_coupling_size_MHz": 1.94, "highest_NQR_line_MHz": 0.524}, "O10": {"Vzz_1e21_V_per_m2": -2.15, "asymmetry": 0.78, "isotope": "17O", "quadrupole_coupling_size_MHz": 1.33, "highest_NQR_line_MHz": 0.366}, "O11": {"Vzz_1e21_V_per_m2": 3.17, "asymmetry": 0.87, "isotope": "17O", "quadrupole_coupling_size_MHz": 1.96, "highest_NQR_line_MHz": 0.53}, "O12": {"Vzz_1e21_V_per_m2": -3.69, "asymmetry": 0.11, "isotope": "17O", "quadrupole_coupling_size_MHz": 2.28, "highest_NQR_line_MHz": 0.684}}}, "ground_state": {"method": "r²SCAN+U", "program": "dft", "energy_above_hull_meV_per_atom": 38, "magnetic_order": "antiferromagnetic"}, "notes_on_the_results": {"notes": ["Where the asymmetry is near 1, Vzz's sign and axis say little.", "The remaining notes are on the crystal's structure and ground state.", "The crystal's structure is within 0.1 Å of space group Pm."]}, "run_times": {"this_property": ["r²SCAN+U single point with electric field gradients (38 atoms, 96 k-points, spin-polarised): 2.2 min on 16 vCPUs (AMD EPYC)."]}}